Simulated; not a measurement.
{"formula": "LaRh2", "space_group": "Fd-3m", "property": "relaxed structure and ground state", "method": {"name": "r²SCAN0", "program": "dft", "in_general": "The crystal is relaxed with density functional theory in a plane-wave PAW code, using r²SCAN0, a hybrid of r²SCAN with a quarter of exact exchange, with spin. DFT starts from a learned potential's guess (PET-MAD or PET-OMat) where that lies near the starting structure, and from the starting structure too where the guess goes far. A few collinear magnetic orders are tried wherever a moment survives, and the relaxation keeps the starting symmetry unless such an order lowers it. All this is at 0 K, for perfectly ordered crystals, without zero-point energy, spin–orbit coupling, a Hubbard U or long-range dispersion forces. Here r²SCAN relaxes each crystal first and searches its magnetic orders. r²SCAN0 then relaxes it again on a coarser k-mesh, and its energy is corrected to the usual mesh by the change that r²SCAN shows between the two. In HSE06, where we tested it, that leaves an error of about 2 meV per atom in an insulator, and up to 20 in a metal. Where both functionals give a crystal no moments and a gap of over 0.15 eV, and r²SCAN shows that the coarser mesh displaces its structure, that is corrected in the same way."}, "notes": ["r²SCAN0 began from r²SCAN's result, and ran on a coarser k-mesh. Its energy is corrected to the usual mesh by the change that r²SCAN shows between the two, which in a metal leaves it uncertain by 5 to 20 meV per atom."], "values": {"volume_Å3_per_atom": 18.28, "density_g_per_cm3": 10.44, "formation_energy_eV_per_atom": -0.91, "band_gap_eV": 0.0, "magnetic_order": "none"}, "structure": {"origin_choice": 2, "cell": {"a": 7.598}, "sites": [["La", "8a", 0.125, 0.125, 0.125], ["Rh", "16d", 0.5, 0.5, 0.5]], "relaxed_in": "r²SCAN0", "starting_structure": "a measured one from the Crystallography Open Database", "before_relaxation": {"space_group": "Fd-3m", "origin_choice": 2, "cell": {"a": 7.628}, "sites": [["La", "8a", 0.125, 0.125, 0.125], ["Rh", "16d", 0.5, 0.5, 0.5]]}}, "measured": ["Measured at an unlisted temperature: a = 7.628 Å (Transactions of the Metallurgical Society of AIME 245, 1561, 1969; COD 1539384). The relaxed volume is 1.2% smaller."], "notes_on_the_results": {"notes": ["Relaxed LaRh₂: space group Fd-3m, 6 atoms in the primitive cell, 18.28 Å³ per atom, 10.44 g/cm³", "Neighbours: La has 12 Rh at 3.15 Å and 4 La at 3.29 Å. Rh has 6 Rh at 2.69 Å and 6 La at 3.15 Å [icosahedron].", "Formation energy: −0.910 eV per atom, from double hcp La (space group P6_3/mmc) and fcc Rh (space group Fm-3m).", "Magnetism: no moments. No lower state with moments came from a search in r²SCAN, or from a start with high spins in r²SCAN0.", "r²SCAN had relaxed the crystal to 18.66 Å³ per atom.", "Band gap (r²SCAN0): none, so it is a metal."]}, "run_times": {"this_calculation": ["The learned potential PET-MAD, first guess at the structure, which DFT may not use (6 atoms): 12 s on 4 vCPUs (AMD EPYC).", "r²SCAN single point, 7 runs (6 atoms): from 4 s (7×7×7 k-mesh, light settings) to 10 s (9×9×9 k-mesh) on 4 vCPUs (AMD EPYC), summing to 43 s.", "r²SCAN relaxation (6 atoms, 7×7×7 k-mesh, 5 steps): 10 s on 4 vCPUs (AMD EPYC).", "r²SCAN0 single point, 3 runs (6 atoms, 5×5×5 k-mesh): from 22 s to 58 s (spin-polarised) on 16 vCPUs (AMD EPYC), summing to 1.9 min.", "r²SCAN0 relaxation (6 atoms, 5×5×5 k-mesh, 5 steps): 84 s on 16 vCPUs (Intel Xeon).", "Together these used 57 vCPU-minutes."]}}